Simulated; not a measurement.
{"formula": "ScHf3Ni2", "space_group": "Pmc2_1", "property": "optical response and colour of a metal", "method": {"name": "r²SCAN", "program": "dft", "known_error": "In our tests on 21 metals, its reflectance near 633 nm missed the measured one by 4 percentage points in the median, but by 19 to 28 in copper, TiN and AuAl₂, and in an earlier test by 38 in VN."}, "notes": ["The spectrum is that of independent particles, without local fields or spin–orbit coupling. The free electrons' damping isn't calculated, but taken as 0.1 eV. The transitions between bands are smeared by 0.1 eV, and their lifetimes, which would smooth peaks and dips, are left out.", "A reflectance is a flat surface's at normal incidence, and the colour is that of its mirror reflection in daylight. They and ε are means over polarisations. The film is free-standing and has that mean ε, and the sunlight is AM1.5G. The sphere is far smaller than the wavelength, and a value for a range is a mean over photon energy. The dip is the lowest clear local minimum from 390 to 750 nm, and its place is only rough.", "The lowest plasmon is taken as the first energy at which ε₁ rises through zero with an ε₂ under 2, or under 5 if that zero is sharp. The strongest peak of energy loss can lie far higher. Over 8 eV ε₁ often grazes zero, so the plasmon can be many eV wide, and another zero could have counted. Its energy hasn't been tested against measurement."], "values": {"unscreened_plasma_energy_of_free_electrons_eV": 2.44, "least_unscreened_plasma_energy_over_polarisations_eV": 1.66, "polarisation_of_plasmon_and_onset": "along c", "lowest_plasmon_eV": 16.08, "interband_onset_eV": null, "reflectance_percent": {"450 nm": 44, "550 nm": 46, "633 nm": 52, "650 nm": 52}, "permittivity_at_633_nm": {"ε1": 1.2, "ε2": 19}, "dip_in_reflectance": {"wavelength_nm": 440, "reflectance_percent": 44}, "interband_ε2": {"0.5 eV": 35, "0.75 eV": 36, "1 eV": 36, "1.25 eV": 32, "1.5 eV": 28, "2 eV": 18, "3 eV": 16, "5 eV": 9.2}, "colour_CIELAB": {"L*": 74, "a*": 2, "b*": 3, "C*": 4}, "sunlight_absorbed_by_an_opaque_piece_percent": 47, "daylight_through_a_10_nm_film_percent": 28, "width_of_hyperbolic_range_eV": 0.0, "absorption_of_a_small_sphere_in_water_um2_per_um3": {"400 to 700 nm": 13, "700 to 1350 nm": 4.5}, "mean_interband_ε2_from_800_to_2500_nm": 33}, "structure": {"cell": {"a": 4.465, "b": 7.745, "c": 6.326}, "sites": [["Sc", "2a", 0, 0.0742, 0], ["Hf", "2a", 0, 0.3337, 0.3644], ["Hf", "2b", 0.5, 0.1621, 0.6672], ["Hf", "2b", 0.5, 0.4261, 0.0286], ["Ni", "2a", 0, 0.3435, 0.7608], ["Ni", "2b", 0.5, 0.1635, 0.2704]], "relaxed_in": "r²SCAN", "starting_structure": "a calculated one from the Alexandria database"}, "ground_state": {"method": "r²SCAN", "program": "dft", "energy_above_hull_meV_per_atom": 5, "magnetic_order": "none"}, "notes_on_the_results": {"notes": ["The free electrons' plasma energy is 2.44 eV (1.7 along a, 1.9 along b and 3.4 along c). The plasmon is given for light polarised along c, where the crystal conducts best. That polarisation's ε₁ first rises through zero at 0.56 eV, but with an ε₂ of 40 that is too damped to count as a plasmon. The lowest zero that is sharp, or has little loss, is the plasmon at 16.08 eV.", "Up to 8 eV, the mean ε₂ of the transitions between bands has a local peak of 18 at 3.2 eV. For light polarised along c, the ε₂ of the transitions between bands is already over 1 at 0.3 eV, the lowest energy that is looked at, so no onset is given. A clear window, in which it stays under 1 just above the plasmon, is looked for only where the plasmon lies under 5 eV.", "At 633 nm, by axis, ε is 3.7 + 16i along a, −0.25 + 24i along b and 0.20 + 18i along c. Depending on the polarisation, it reflects 46% along a, 56% along b and 52% along c, a contrast of 10 points.", "The absorption of a small sphere of it in water has no strong, clear peak between 0.5 and 5 eV, but rises to 58 μm² per μm³ by 5 eV. The sphere's plasmon needs ε₁ near −3.5 and a small ε₂.", "From 1.31 eV to 1.90 eV, ε₁ is negative for one polarisation and positive for another, and that is the widest of several such stretches. But to count as hyperbolic it has to be larger in size than ε₂ in both, and no such range is 0.05 eV wide. Within that stretch it comes nearest at 1.76 eV, where ε is 3.8 + 18i along a, 2.0 + 29i along b and −1.1 + 21i along c."]}, "run_times": {"this_property": ["r²SCAN single point with independent-particle optics (12 atoms, 280 k-points, 140-point k-mesh for the optics, 251 bands, k·p interpolation between the k-points): 7.9 min on 4 vCPUs (Intel Xeon)."]}}